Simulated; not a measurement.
{"molecule": "NCl3", "what": "The cross section and rate for the ionisation of nitrogen trichloride by electrons, with its polarisability, in the gas", "formula": "Cl3N", "about": "Each species is calculated as one molecule in vacuum, in its lowest form found. Molecules are chosen to fill series, and some have never been made.", "series": ["The ions of MCl3, in the gas", "The ions of NCl2X, in the gas", "The ions of NX3, in the gas", "The ions of NH₃₋ₙClₙ, in the gas", "The ions of NF₃₋ₙClₙ, in the gas", "The ions of NClₙ, in the gas", "The ions of NCl₃₋ₙBrₙ, in the gas"], "method": {"structure": "The lowest form found of the neutral, a singlet, from starts that the learned potential OrbMol-v2 proposed. It was relaxed in ωB97X-D3(BJ), in PySCF.", "cross_section": "The binary-encounter-Bethe (BEB) model of Kim and Rudd (Phys. Rev. A 50, 3954), a formula with no fitted constant, on the binding and kinetic energies of Hartree–Fock orbitals from PySCF 2.15.1. Those are in def2-TZVP. The level with the largest share (95%) of the orbital that ωB97X-D3(BJ)'s ion lacks is moved to ωB97M-V's vertical ionisation energy, as is any that lies above that, and the others keep Hartree–Fock's energies, which are often too deep. The rates depend strongly on those levels, so they're rougher than the peak. It's the total over all the ions that a collision gives, but leaves out excitation followed by autoionisation. Orbitals of like energies are listed together. Atoms beyond Ne have that basis uncontracted, and SBKJC core potentials, after Huo and Kim (Chem. Phys. Lett. 319, 576). Ionisation from those cores is left out.", "on_G₀W₀'s_levels": "The same sum, on ωB97X-D3(BJ)'s orbitals in that basis, with their binding energies from PySCF's G₀W₀ (density-fitted, by analytic continuation), and with no level moved. Each estimates a band of the photoelectron spectrum, without spin–orbit coupling, though beyond about 20 eV a real band often breaks up into satellites. Levels that DFT puts deeper than 40 eV only keep DFT's energies, and are marked so. A level's make-up is Löwdin's, in the free atoms' orbitals.", "dipole_and_polarisability": "ωB97M-V without its VV10 term, in PySCF, with all electrons in x2c-TZVPPall and diffuse functions. The polarisability is the electronic part alone, from the dipole in small static fields."}, "checks_against_measurements": ["On 13 measured peak cross sections of main-group molecules (etchants, CO2 and halides of Si, Ga, Ge and Sn), BEB on Hartree–Fock's levels is off by a mean of 1.54 Å² (20.6%), and it misses the limits that were set beforehand (20% in values, 50% in their differences, and 85% of those with the right sign). Its mean signed error is -9.8%, and its largest is 3.71 Å². Its differences between related molecules are 38% off, and 10 of the 11 that are clearly not zero have the right sign. On those 13, BEB on G₀W₀'s levels is off by 22.7%, and misses the limits too. On 7 more (alcohols, oxides of nitrogen and C2H2), which are too few to judge, the two are off by 12.5% and 20.6%, or 16.1% and 19.5% with a rough value for SiMe4.", "The rates, and the cross sections away from the peak, aren't checked.", "On 240 measured photoelectron bands up to 20 eV, of 50 small closed-shell molecules with no metal (matched in order), G₀W₀ is off by a mean of 0.24 eV (1.6%) and at most 1.0 eV, which passes the limit of 3% that was set beforehand. On 58 measured first bands of closed shells, many with heavy atoms, G₀W₀ is off by a mean of 0.15 eV (1.3%) and at most 0.5 eV, which passes the limit of 3% that was set beforehand. Radicals' aren't checked.", "On 16 measured polarisabilities (of hydrides, halides, three metallocenes and OsO4), ωB97M-V is off by a mean of 0.31 Å³ (3.6%), which passes the limit of 6% that was set beforehand, as do its trends. Its mean signed error is -2.2%, and its largest is 0.93 Å³. Its differences between related molecules are 11% off, and 23 of the 23 that are clearly not zero have the right sign."], "vertical_ionisation_energy_eV": {"ωB97M-V": 10.36, "PBE0-D3(BJ)": 10.24, "r²SCAN-D4": 10.12, "B2GP-PLYP-D3(BJ)": 10.36, "CCSD(T)": 10.44}, "Hartree–Fock_orbitals_[binding_eV,kinetic_eV,electrons]": [[11.4, 38.9, 2, "moved to the ionisation energy"], [12.5, 27.0, 2], [12.9, 26.6, 4], [14.1, 24.4, 4], [17.6, 31.1, 2], [18.0, 30.5, 4], [25.3, 35.2, 2], [30.7, 17.2, 4], [36.7, 32.9, 2], [428.8, 602.5, 2]], "BEB_cross_section_Å²": {"12 eV": 0.18, "15 eV": 1.15, "20 eV": 3.49, "30 eV": 6.96, "50 eV": 9.94, "70 eV": 10.6, "100 eV": 10.4, "200 eV": 8.19, "500 eV": 4.77, "1000 eV": 2.88}, "its_peak": {"eV": 75, "Å²": 10.6}, "BEB_rate_coefficient_for_Maxwellian_electrons_m³_per_s": {"kT = 2 eV": {"value": 1.6e-16, "with_the_methods'_highest_and_lowest_ionisation_energies": [1.6e-16, 1.8e-16]}, "kT = 3 eV": {"value": 1.6e-15, "with_the_methods'_highest_and_lowest_ionisation_energies": [1.6e-15, 1.7e-15]}, "kT = 5 eV": {"value": 1.2e-14, "with_the_methods'_highest_and_lowest_ionisation_energies": [1.2e-14, 1.2e-14]}, "kT = 10 eV": {"value": 6.9e-14, "with_the_methods'_highest_and_lowest_ionisation_energies": [6.8e-14, 6.9e-14]}}, "on_G₀W₀'s_levels": {"G₀W₀_levels_[binding_eV,kinetic_eV,electrons,make-up]": [[10.6, 40.9, 2, "60% Cl 3p, 32% N 2p"], [11.8, 27.2, 2, "100% Cl 3p"], [12.3, 26.4, 4, "99% Cl 3p"], [13.3, 24.3, 4, "98% Cl 3p"], [15.8, 30.4, 2, "49% Cl 3p, 44% N 2p"], [17.1, 31.8, 4, "53% Cl 3p, 33% N 2p"], [22.3, 35.4, 2, "58% Cl 3s, 23% N 2s"], [26.5, 17.7, 4, "81% Cl 3s"], [31.4, 33.5, 2, "45% N 2s, 38% Cl 3s"], [397.1, 601.7, 2, "100% N 1s", "DFT's"]], "BEB_cross_section_Å²": {"12 eV": 0.162, "15 eV": 1.51, "20 eV": 4.2, "30 eV": 8.0, "50 eV": 11.2, "70 eV": 11.8, "100 eV": 11.4, "200 eV": 8.94, "500 eV": 5.17, "1000 eV": 3.11}, "its_peak": {"eV": 72, "Å²": 11.8}, "BEB_rate_coefficient_for_Maxwellian_electrons_m³_per_s": {"kT = 2 eV": 2e-16, "kT = 3 eV": 2e-15, "kT = 5 eV": 1.4e-14, "kT = 10 eV": 7.9e-14}, "agreement": "Its first level, at 10.57 eV, is 2% above ωB97M-V's vertical ionisation energy. Its peak is 11% above that on Hartree–Fock's levels, and its rate at kT = 3 eV is 22% above theirs."}, "in_ωB97M-V": {"dipole_moment_D": 0.41, "mean_polarisability_Å³": 8.39}, "atoms_in_ωB97X-D3(BJ)_Å": "N 0.000 0.000 0.000; Cl 1.310 -0.880 -0.722; Cl 0.466 1.667 0.119; Cl -0.245 -0.611 1.605", "run_times": ["ωB97X-D3(BJ) relaxations of a neutral species, with its vibrations, and its single points in four functionals and with spin–orbit coupling, and its ions at that structure, its Hartree–Fock orbitals and its dipole in small fields, in PySCF (4 atoms): 118 s on 4 vCPUs (AMD EPYC).", "ωB97X-D3(BJ) single points of a neutral and its cation, with the neutral's Hartree–Fock orbitals and G0W0 levels, in PySCF (4 atoms): 26 s on 4 vCPUs (AMD EPYC)."]}